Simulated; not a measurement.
{"material": "Re(0001) on Mg₂SiO₄(100) (olivine structure)", "family": "metal films on oxides and halides", "design": {"metal": "Re(0001)", "substrate": "Mg2SiO4(100)"}, "interface": "Re(0001) on Mg₂SiO₄(100) (olivine structure)", "metal_structure": "hcp", "model": "A clean film on a clean face, at 0 K. It is strained to a common cell with at least six of its atoms to a layer, and never to a smaller one or a multiple of that, even where the two lattices match, so it usually meets the face at many different sites. The work of adhesion is the work to part them, or twice the metal's surface energy if that is less. The contact angle follows from it by the Young–Dupré equation.", "method": "r²SCAN+rVV10 with PAW at 450 eV, in the DFT code. The learned potential PET-MAD searched for the face's reconstruction and the film's placing, and DFT relaxed the lowest that it found, with the ceramic's lower half held and the film's outer layers rigid. There is no dipole correction. Each material's crystal and surface energy, and an insulator's band edges, were calculated once beforehand, and aren't among this design's timed runs.", "check_against_measurements": {"summary": "The work of adhesion was compared with published wetting, mostly read at second hand (Harding 1970, Ogino 1973, Li 1992, Gladkikh 2015, and others). Nearly all is of liquid drops, whose works were divided by 0.78, the median ratio of the liquids' measured tensions to the calculated surface energies. On 46 pairs, changes were 0.73 J/m² off, against 0.84 for predicting none, but changes of substrate alone were no better than predicting none, and Fe, Co and Ni on silica came out about 1 J/m² too low. So the least change is supported only for a change of metal. A single contact angle, fitted to all pairs, does better, at 0.60. Pairs that reacted in the laboratory were left out, though some are allowed here, such as Ti on MgO. The angle was not scored, and the height and the barrier are unchecked. Three pairs that were found later, on Y₂O₃ and BaTiO₃, were missed by 0.4 to 0.6 J/m², and leave those figures nearly as they are. Only 16 of the listed crystals were compared, so the rest are unchecked, as are films of Sb, Bi and compounds.", "properties": {"work of adhesion": {"bar": "missed, with an error in a change of 0.73 J/m² where at most 0.45 was allowed, and 73% of signs right where 80% were needed", "least_change_taken_as_resolved": "0.8 J/m²"}}, "failed": {"a work of adhesion's change between two substrates": "an error in a change of 0.68 J/m², against a bar of 0.45 and 0.60 for predicting no change"}}, "work_of_adhesion_J_per_m2": 1.14, "work_to_part_J_per_m2": 1.14, "work_to_part_before_sides_relax_J_per_m2": 1.38, "work_to_part_by_PET_MAD_J_per_m2": 0.8, "given_back_as_sides_relax_J_per_m2": {"film": 0.13, "ceramic": 0.12}, "contact_angle_degrees": 130, "metal_surface_energy_J_per_m2": 3.21, "ceramic_surface_energy_mean_of_both_faces_J_per_m2": 1.37, "first_layer_above_highest_ceramic_atom_angstrom": 2.28, "first_layer_to_nearest_ceramic_atom": {"Re–Mg": {"least_angstrom": 2.67, "mean_angstrom": 3.15, "film_atoms": 13, "film_atoms_near_the_least": 7, "near_means_within_angstrom": 0.35}, "Re–O": {"least_angstrom": 2.36, "mean_angstrom": 3.0, "film_atoms": 13, "film_atoms_near_the_least": 4, "near_means_within_angstrom": 0.35}, "Re–Si": {"least_angstrom": 3.34, "mean_angstrom": 3.88, "film_atoms": 13, "film_atoms_near_the_least": 6, "near_means_within_angstrom": 0.35}}, "in_the_top_angstrom_of_a_cell_of_the_bare_face": "1 Mg, 2 O and 1 Si", "area_angstrom2": 84.7, "film_principal_strains": [0.0653, -0.0673], "angle_as_laid_between_film_shortest_in_plane_bond_and_face_shortest_repeat_degrees": 28.3, "k_mesh": [5, 2, 1], "electron_barrier_with_HSE06_edges_eV": 3.12, "ceramic_HSE06_gap_on_its_mesh_eV": 6.75, "barrier_range_over_the_middle_atoms_eV": 0.46, "barrier_definition": "The bulk's HSE06 conduction edge, lined up on the electrostatic potential at the slab's middle atoms, less the slab's r²SCAN+rVV10 Fermi level. The range is the span of those atoms' line-ups. That span is between single sites of a thin, relaxed slab, and isn't the mean's error. In 173 test designs the innermost atoms alone moved the mean by at most about 0.25 eV.", "bulk_HSE06_and_r2SCAN_edges_seconds_on_16_CPUs": 66, "crystals": ["Mg₂SiO₄ is indexed in Pnma, with a = 10.146 Å, b = 5.956 Å, c = 4.743 Å, as DFT relaxed it. It started from the Crystallography Open Database's entry 9014297, which PET-MAD relaxed first."], "structure_relaxed_by_PET_MAD": {"cell_angstrom": [[0.0, 4.743, 0.0], [-17.867, 0.0, 0.0], [0.0, 0.0, 28.902]], "elements": ["Mg", "Mg", "Mg", "O", "O", "O", "O", "O", "O", "Si", "Si", "Si", "O", "O", "O", "O", "O", "O", "Mg", "Mg", "Mg", "Mg", "Mg", "Mg", "O", "O", "O", "O", "O", "O", "Si", "Si", "Si", "O", "O", "O", "O", "O", "O", "Mg", "Mg", "Mg", "Mg", "Mg", "Mg", "O", "O", "O", "O", "O", "O", "Si", "Si", "Si", "O", "O", "O", "O", "O", "O", "Mg", "Mg", "Mg", "Mg", "Mg", "Mg", "O", "O", "O", "O", "O", "O", "Si", "Si", "Si", "O", "O", "O", "O", "O", "O", "Mg", "Mg", "Mg", "Re", "Re", "Re", "Re", "Re", "Re", "Re", "Re", "Re", "Re", "Re", "Re", "Re", "Re", "Re", "Re", "Re", "Re", "Re", "Re", "Re", "Re", "Re", "Re", "Re", "Re", "Re", "Re", "Re", "Re", "Re", "Re", "Re", "Re", "Re", "Re", "Re", "Re", "Re", "Re", "Re", "Re", "Re", "Re", "Re", "Re", "Re", "Re", "Re", "Re", "Re", "Re"], "positions_angstrom": [[-1.492, 2.573, 5.5], [-7.447, 2.573, 5.5], [-13.403, 2.573, 5.5], [-3.137, 3.409, 5.678], [-9.093, 3.409, 5.678], [-15.049, 3.409, 5.678], [-5.801, 3.409, 5.678], [-11.757, 3.409, 5.678], [-17.712, 3.409, 5.678], [-4.469, 2.757, 6.356], [-10.425, 2.757, 6.356], [-16.38, 2.757, 6.356], [-4.469, 1.166, 6.511], [-10.424, 1.166, 6.511], [-16.38, 1.166, 6.511], [-1.491, 1.255, 6.859], [-7.447, 1.255, 6.859], [-13.402, 1.255, 6.859], [-17.819, 0.024, 7.341], [-5.908, 0.024, 7.341], [-11.864, 0.024, 7.341], [-3.03, 0.024, 7.342], [-8.986, 0.024, 7.342], [-14.941, 0.024, 7.342], [-4.469, 3.463, 7.875], [-10.424, 3.463, 7.875], [-16.38, 3.463, 7.875], [-1.491, 3.612, 8.245], [-7.446, 3.612, 8.245], [-13.402, 3.612, 8.245], [-1.49, 2.004, 8.363], [-7.446, 2.004, 8.363], [-13.402, 2.004, 8.363], [-2.788, 1.299, 9.05], [-8.743, 1.299, 9.05], [-14.699, 1.299, 9.05], [-0.193, 1.299, 9.05], [-6.149, 1.299, 9.05], [-12.104, 1.299, 9.05], [-4.467, 2.33, 9.618], [-10.422, 2.33, 9.618], [-16.378, 2.33, 9.618], [-1.497, 4.707, 10.193], [-7.453, 4.721, 10.219], [-13.387, 4.686, 10.204], [-3.216, 3.711, 10.741], [-9.111, 3.662, 10.766], [-15.037, 3.649, 10.753], [-5.814, 3.695, 10.783], [-11.718, 3.645, 10.745], [-17.642, 3.685, 10.735], [-4.509, 4.422, 11.443], [-10.425, 4.354, 11.438], [-16.336, 4.371, 11.431], [-4.516, 1.289, 11.543], [-10.419, 1.219, 11.556], [-16.322, 1.236, 11.543], [-1.508, 1.14, 11.876], [-7.451, 1.075, 12.063], [-13.376, 0.966, 12.084], [-0.034, 2.42, 12.439], [-6.003, 2.43, 12.538], [-11.915, 2.297, 12.51], [-2.963, 2.449, 12.444], [-8.899, 2.382, 12.506], [-14.821, 2.338, 12.472], [-4.498, 3.702, 12.946], [-10.428, 3.59, 12.914], [-16.333, 3.614, 12.914], [-1.497, 3.587, 13.24], [-7.48, 3.534, 13.429], [-13.351, 3.381, 13.372], [-1.5, 0.435, 13.391], [-7.461, 0.383, 13.582], [-13.345, 0.223, 13.582], [-2.839, 1.122, 14.051], [-8.818, 1.037, 14.253], [-14.663, 0.828, 14.335], [-0.142, 1.084, 14.028], [-6.154, 1.098, 14.279], [-12.014, 0.884, 14.285], [-4.437, 0.137, 14.467], [-10.358, -0.122, 14.484], [-16.432, 0.025, 14.42], [-18.652, 6.841, 16.727], [-17.407, 4.667, 16.894], [-15.952, 7.294, 16.783], [-21.347, 6.418, 16.713], [-20.064, 4.231, 16.775], [-24.115, 6.038, 16.603], [-22.804, 8.513, 16.888], [-26.875, 5.782, 16.594], [-25.536, 8.262, 16.766], [-29.728, 5.439, 16.632], [-28.319, 7.915, 16.846], [-32.474, 5.147, 16.6], [-31.075, 7.685, 16.781], [-20.169, 7.43, 18.886], [-18.799, 5.265, 18.979], [-17.449, 7.778, 18.949], [-22.948, 6.988, 18.936], [-21.512, 4.895, 18.937], [-25.649, 6.669, 18.811], [-24.275, 4.512, 18.91], [-28.413, 6.306, 18.872], [-26.991, 4.182, 18.879], [-31.146, 5.999, 18.81], [-29.778, 8.563, 18.911], [-15.992, 5.654, 18.913], [-32.525, 8.225, 18.893], [-18.718, 6.822, 21.176], [-17.343, 4.633, 21.176], [-15.969, 7.187, 21.176], [-21.466, 6.457, 21.176], [-20.092, 4.268, 21.176], [-24.215, 6.092, 21.176], [-22.841, 8.646, 21.176], [-26.964, 5.728, 21.176], [-25.59, 8.282, 21.176], [-29.713, 5.363, 21.176], [-28.338, 7.917, 21.176], [-32.462, 4.998, 21.176], [-31.087, 7.552, 21.176], [-20.092, 7.43, 23.402], [-18.718, 5.241, 23.402], [-17.343, 7.795, 23.402], [-22.841, 7.065, 23.402], [-21.466, 4.876, 23.402], [-25.59, 6.7, 23.402], [-24.215, 4.511, 23.402], [-28.338, 6.336, 23.402], [-26.964, 4.146, 23.402], [-31.087, 5.971, 23.402], [-29.713, 8.525, 23.402], [-15.969, 5.606, 23.402], [-32.461, 8.16, 23.402]]}, "structure_relaxed_by_DFT": {"cell_angstrom": [[0.0, 4.743, 0.0], [-17.867, 0.0, 0.0], [0.0, 0.0, 28.902]], "elements": ["Mg", "Mg", "Mg", "O", "O", "O", "O", "O", "O", "Si", "Si", "Si", "O", "O", "O", "O", "O", "O", "Mg", "Mg", "Mg", "Mg", "Mg", "Mg", "O", "O", "O", "O", "O", "O", "Si", "Si", "Si", "O", "O", "O", "O", "O", "O", "Mg", "Mg", "Mg", "Mg", "Mg", "Mg", "O", "O", "O", "O", "O", "O", "Si", "Si", "Si", "O", "O", "O", "O", "O", "O", "Mg", "Mg", "Mg", "Mg", "Mg", "Mg", "O", "O", "O", "O", "O", "O", "Si", "Si", "Si", "O", "O", "O", "O", "O", "O", "Mg", "Mg", "Mg", "Re", "Re", "Re", "Re", "Re", "Re", "Re", "Re", "Re", "Re", "Re", "Re", "Re", "Re", "Re", "Re", "Re", "Re", "Re", "Re", "Re", "Re", "Re", "Re", "Re", "Re", "Re", "Re", "Re", "Re", "Re", "Re", "Re", "Re", "Re", "Re", "Re", "Re", "Re", "Re", "Re", "Re", "Re", "Re", "Re", "Re", "Re", "Re", "Re", "Re", "Re", "Re"], "positions_angstrom": [[-1.492, 2.573, 5.5], [-7.447, 2.573, 5.5], [-13.403, 2.573, 5.5], [-3.137, 3.409, 5.678], [-9.093, 3.409, 5.678], [-15.049, 3.409, 5.678], [-5.801, 3.409, 5.678], [-11.757, 3.409, 5.678], [-17.712, 3.409, 5.678], [-4.469, 2.757, 6.356], [-10.425, 2.757, 6.356], [-16.38, 2.757, 6.356], [-4.469, 1.166, 6.511], [-10.424, 1.166, 6.511], [-16.38, 1.166, 6.511], [-1.491, 1.255, 6.859], [-7.447, 1.255, 6.859], [-13.402, 1.255, 6.859], [-17.819, 0.024, 7.341], [-5.908, 0.024, 7.341], [-11.864, 0.024, 7.341], [-3.03, 0.024, 7.342], [-8.986, 0.024, 7.342], [-14.941, 0.024, 7.342], [-4.469, 3.463, 7.875], [-10.424, 3.463, 7.875], [-16.38, 3.463, 7.875], [-1.491, 3.612, 8.245], [-7.446, 3.612, 8.245], [-13.402, 3.612, 8.245], [-1.49, 2.004, 8.363], [-7.446, 2.004, 8.363], [-13.402, 2.004, 8.363], [-2.788, 1.299, 9.05], [-8.743, 1.299, 9.05], [-14.699, 1.299, 9.05], [-0.193, 1.299, 9.05], [-6.149, 1.299, 9.05], [-12.104, 1.299, 9.05], [-4.467, 2.33, 9.618], [-10.422, 2.33, 9.618], [-16.378, 2.33, 9.618], [-1.496, 4.714, 10.182], [-7.456, 4.72, 10.2], [-13.386, 4.692, 10.188], [-3.208, 3.712, 10.733], [-9.114, 3.662, 10.76], [-15.044, 3.658, 10.74], [-5.81, 3.693, 10.764], [-11.724, 3.648, 10.75], [-17.652, 3.69, 10.729], [-4.506, 4.419, 11.425], [-10.427, 4.354, 11.436], [-16.343, 4.376, 11.417], [-4.512, 1.286, 11.534], [-10.422, 1.219, 11.556], [-16.335, 1.241, 11.544], [-1.506, 1.151, 11.872], [-7.451, 1.086, 12.023], [-13.393, 0.993, 12.048], [-0.042, 2.431, 12.427], [-6.008, 2.435, 12.495], [-11.922, 2.314, 12.493], [-2.962, 2.455, 12.428], [-8.899, 2.389, 12.483], [-14.824, 2.362, 12.44], [-4.5, 3.694, 12.926], [-10.426, 3.592, 12.918], [-16.341, 3.619, 12.902], [-1.501, 3.598, 13.235], [-7.472, 3.542, 13.394], [-13.36, 3.407, 13.348], [-1.508, 0.445, 13.383], [-7.463, 0.391, 13.538], [-13.356, 0.251, 13.541], [-2.848, 1.128, 14.043], [-8.812, 1.046, 14.214], [-14.668, 0.84, 14.317], [-0.161, 1.1, 14.045], [-6.157, 1.098, 14.244], [-12.024, 0.913, 14.237], [-4.45, 0.15, 14.412], [-10.373, -0.059, 14.448], [-16.431, 0.059, 14.378], [-18.672, 6.788, 16.717], [-17.408, 4.621, 16.861], [-15.969, 7.233, 16.756], [-21.374, 6.409, 16.696], [-20.087, 4.215, 16.799], [-24.142, 6.018, 16.607], [-22.826, 8.531, 16.85], [-26.893, 5.736, 16.628], [-25.558, 8.225, 16.761], [-29.754, 5.415, 16.66], [-28.332, 7.882, 16.799], [-32.497, 5.1, 16.622], [-31.086, 7.637, 16.755], [-20.187, 7.373, 18.849], [-18.826, 5.208, 18.934], [-17.446, 7.736, 18.878], [-22.943, 6.969, 18.857], [-21.559, 4.83, 18.899], [-25.668, 6.636, 18.794], [-24.313, 4.471, 18.871], [-28.423, 6.271, 18.83], [-27.046, 4.117, 18.839], [-31.176, 5.952, 18.814], [-29.809, 8.514, 18.845], [-16.04, 5.573, 18.89], [-32.552, 8.162, 18.831], [-18.681, 6.81, 21.127], [-17.307, 4.62, 21.127], [-15.932, 7.174, 21.127], [-21.43, 6.445, 21.127], [-20.055, 4.256, 21.127], [-24.179, 6.08, 21.127], [-22.804, 8.634, 21.127], [-26.927, 5.715, 21.127], [-25.553, 8.269, 21.127], [-29.676, 5.35, 21.127], [-28.302, 7.904, 21.127], [-32.425, 4.985, 21.127], [-31.051, 7.539, 21.127], [-20.055, 7.418, 23.352], [-18.681, 5.228, 23.352], [-17.307, 7.782, 23.352], [-22.804, 7.053, 23.352], [-21.43, 4.864, 23.352], [-25.553, 6.688, 23.352], [-24.179, 4.499, 23.352], [-28.302, 6.323, 23.352], [-26.927, 4.134, 23.352], [-31.05, 5.958, 23.352], [-29.676, 8.512, 23.352], [-15.932, 5.593, 23.352], [-32.425, 8.147, 23.352]]}, "run_times": ["search of a film's placings with PET-MAD (136 atoms): 105 s on 16 vCPUs (AMD EPYC).", "r²SCAN+rVV10 relaxation of a slab, 5 runs (52 to 136 atoms): 72 to 587 s each on 16 vCPUs (AMD EPYC, Intel Xeon).", "r²SCAN+rVV10 levels of a slab (136 atoms): 114 s on 16 vCPUs (AMD EPYC)."]}